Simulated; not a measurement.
{"material": "amorphous Al₀.₅Ta₀.₅O₁.₇₁N₀.₁₉ on monolayer MoSe₂", "family": "amorphous insulators on monolayer channels", "design": {"channel": "MoSe2", "host": "Ta", "guest": "Al", "share": 0.5, "nitrogen": 0.1}, "what": "one periodic stack of amorphous Al₀.₅Ta₀.₅O₁.₇₁N₀.₁₉ and monolayer MoSe₂, with two interfaces", "formula": "Al22Mo12Ta22H8N8O80Se24", "method": "A stack is periodic, with one perfect trigonal prismatic sheet of 12 formula units between the two faces of a film of the insulator. The film was melted and quenched alone by the learned potential PET-MAD, with every mass set to 25 u, and four hydrogens on each face, which extra anions balance (two H₂O in an oxide). Restraints kept it within 21 Å, the anions apart, and each hydrogen on an anion near its face. That potential, with D3's dispersion, laid the sheet on the film and set the stack's height. Then r²SCAN+rVV10 relaxed its atoms for up to about eight steps at Γ, and r²SCAN at one other k-point lined up the sheet and the film's middle by the potentials at their atoms. The insulator's edges are medians over 6 cells of the glass alone, which PET-MAD quenched and r²SCAN relaxed. They are from PBE0 with 1/ε∞ of exact exchange, in one snapshot of PET-MAD's zero-point and 300 K vibrations. The sheet is cut from the 2H crystal, as r²SCAN+rVV10 relaxes that. Its edges are the free sheet's in HSE06, each moved as spin–orbit coupling moves r²SCAN's. The code is our DFT code, but for the crystal, the spin–orbit shifts and the glass's ε∞, which are VASP's.", "check_against_measurements": {"summary": "This method failed its check, against 20 barriers for holes by photoemission on MoS₂ and WS₂ of one or more layers. A change of insulator was 1.31 eV off (root mean square), where 0.5 was allowed and predicting no change gives 1.28. The values were 1.0 eV off, and the worst, one each of TiO₂ and ZnO, 2.5 eV. Three changes of channel on silica were 0.95 eV off, against 0.57. Six conduction edges by internal photoemission were from 0.4 eV too low to 1.4 eV too high. These figures are from before hydrogen was tethered to the anions in the melt. The channel's gap, which the barrier for electrons subtracts, is unchecked, as are the density, the permittivity and the bonds.", "properties": {}}, "caveats": ["The barriers rest on the dipoles of the film's faces, which the potential and the assumed amount of hydrogen set, and the standard errors leave that out. The potential feels no long-range field, and nothing keeps a film unpolarised. So a stack's barriers are for the film's middle, between faces whose own can differ by 2 eV. An insulator that is grown on a sheet may meet it quite differently, and its screening of the sheet's gap isn't included.", "A stack has a gap if r²SCAN gives it over 0.3 eV at its one k-point. The others are averaged in, and the mean is unsound if they are the majority.", "By our own rule, a cell is partly crystallised if its cations' strongest Bragg peak is over half a perfect crystal's. Glassy ones have 0.15 to 0.4 of it, and some lie between.", "The hybrid's gaps of these glasses can miss those of real films by about 2 eV either way. Silica's is 9.9 eV against a measured 8.9 (Afanas'ev and Stesmans, 2000).", "The quick quench leaves defects in some films, such as molecules of water, or silicon with under four anions."], "this_stack": {"electron_barrier_ev": 0.822, "hole_barrier_ev": 2.734, "r2scan_gap_at_one_k_point_ev": 1.446}, "mean_of_all_stacks": {"electron_barrier_ev": 0.963, "hole_barrier_ev": 2.58, "percent_with_a_gap": 100.0}, "partly_crystallised": false, "strongest_bragg_peak_of_the_cations": 0.252, "closest_pair_across_without_hydrogen": {"atoms": "Se–O", "angstrom": 2.96}, "hydrogens_on_no_anion": 0, "oxygens_with_two_or_more_hydrogens": 1, "quench_ps": 14.1, "structure_from_learned_potential": {"lattice_angstrom": [[11.46, 0.0, 0.0], [-5.73, 9.924, 0.0], [0.0, 0.0, 27.223]], "sites_fractional": [["Mo", 0.1689, 0.6577, 0.0557], ["Se", 0.834, 0.3244, 0.9955], ["Se", 0.8345, 0.3244, 0.117], ["Mo", 0.3341, 0.9907, 0.0564], ["Se", 0.0009, 0.6578, 0.9953], ["Se", 0.002, 0.6562, 0.1159], ["Mo", 0.1674, 0.1576, 0.0564], ["Se", 0.8333, 0.8221, 0.9978], ["Se", 0.8349, 0.8248, 0.1182], ["Mo", 0.3336, 0.4909, 0.0566], ["Se", 0.0001, 0.1568, 0.9957], ["Se", 0.0016, 0.1591, 0.1172], ["Mo", 0.5008, 0.8246, 0.0567], ["Se", 0.1682, 0.4912, 0.9949], ["Se", 0.1674, 0.4913, 0.1169], ["Mo", 0.5005, 0.3243, 0.0569], ["Se", 0.1668, 0.9902, 0.9958], ["Se", 0.1682, 0.9916, 0.1174], ["Mo", 0.667, 0.6568, 0.0579], ["Se", 0.3344, 0.3245, 0.9958], ["Se", 0.3332, 0.3242, 0.1174], ["Mo", 0.8342, 0.991, 0.0571], ["Se", 0.5019, 0.6579, 0.9963], ["Se", 0.4992, 0.6575, 0.118], ["Mo", 0.6676, 0.1578, 0.0566], ["Se", 0.3351, 0.8248, 0.9952], ["Se", 0.3337, 0.8242, 0.117], ["Mo", 0.8339, 0.4903, 0.0564], ["Se", 0.5012, 0.1582, 0.9959], ["Se", 0.5002, 0.1572, 0.1174], ["Mo", 0.0015, 0.8242, 0.057], ["Se", 0.6677, 0.4917, 0.9964], ["Se", 0.6673, 0.4899, 0.1182], ["Mo", 0.0013, 0.3251, 0.0561], ["Se", 0.6682, 0.9908, 0.9959], ["Se", 0.6672, 0.9914, 0.1176], ["Al", 0.3029, 0.0734, 0.7408], ["O", 0.7633, 0.2653, 0.2992], ["O", 0.9691, 0.7336, 0.2255], ["Ta", 0.764, 0.1456, 0.3512], ["O", 0.9586, 0.9043, 0.4351], ["O", 0.7608, 0.1661, 0.4263], ["O", 0.6169, 0.4479, 0.6898], ["O", 0.3651, 0.5481, 0.8611], ["Al", 0.1046, 0.5924, 0.7432], ["Al", 0.2937, 0.0796, 0.4099], ["O", 0.1059, 0.5847, 0.5436], ["O", 0.3615, 0.9282, 0.5639], ["Al", 0.4473, 0.5079, 0.5375], ["Ta", 0.9563, 0.3285, 0.4407], ["N", 0.8584, 0.0411, 0.3643], ["O", 0.2294, 0.1401, 0.7803], ["O", 0.17, 0.9626, 0.3668], ["N", 0.7331, 0.9052, 0.664], ["Al", 0.1223, 0.6623, 0.4799], ["O", 0.1512, 0.8072, 0.5185], ["Ta", 0.4724, 0.7572, 0.4671], ["Al", 0.7522, 0.599, 0.5527], ["O", 0.7326, 0.0211, 0.2848], ["O", 0.7081, 0.4028, 0.379], ["O", 0.4644, 0.4407, 0.7784], ["O", 0.0188, 0.6353, 0.6914], ["O", 0.7879, 0.6657, 0.4012], ["O", 0.5451, 0.9476, 0.4729], ["O", 0.4937, 0.6753, 0.5209], ["Ta", 0.6846, 0.7202, 0.6666], ["O", 0.3099, 0.399, 0.3524], ["Ta", 0.6031, 0.2668, 0.6621], ["O", 0.5906, 0.0987, 0.6703], ["O", 0.8242, 0.5007, 0.5499], ["O", 0.6666, 0.6938, 0.8269], ["Al", 0.6719, 0.0117, 0.6929], ["O", 0.7559, 0.5077, 0.2808], ["O", 0.6754, 0.8222, 0.4412], ["O", 0.0002, 0.0488, 0.7193], ["O", 0.673, 0.7883, 0.3447], ["O", 0.5786, 0.9204, 0.7435], ["O", 0.897, 0.402, 0.8351], ["N", 0.833, 0.7051, 0.7035], ["Ta", 0.9703, 0.7597, 0.3828], ["Ta", 0.405, 0.8538, 0.7665], ["N", 0.2464, 0.199, 0.4328], ["O", 0.0555, 0.7523, 0.4412], ["O", 0.3092, 0.6835, 0.6201], ["Ta", 0.5101, 0.5348, 0.8365], ["O", 0.8238, 0.8755, 0.898], ["O", 0.567, 0.5319, 0.3323], ["Ta", 0.2256, 0.755, 0.5822], ["Al", 0.5728, 0.3403, 0.4208], ["O", 0.4303, 0.2109, 0.7064], ["Al", 0.0286, 0.8517, 0.491], ["O", 0.583, 0.2749, 0.5957], ["O", 0.973, 0.6194, 0.3483], ["Ta", 0.8136, 0.9027, 0.2997], ["O", 0.4823, 0.4514, 0.2489], ["N", 0.9977, 0.2057, 0.8129], ["Al", 0.2545, 0.6124, 0.8457], ["O", 0.3615, 0.4731, 0.5929], ["O", 0.3834, 0.7744, 0.8264], ["O", 0.9967, 0.5031, 0.4543], ["O", 0.1253, 0.6222, 0.8744], ["O", 0.9566, 0.9108, 0.8128], ["Ta", 0.9549, 0.1867, 0.5576], ["O", 0.1235, 0.2288, 0.5425], ["O", 0.9795, 0.1749, 0.6283], ["O", 0.3514, 0.0054, 0.4559], ["O", 0.5623, 0.4477, 0.8833], ["O", 0.9926, 0.0402, 0.2734], ["O", 0.3744, 0.1849, 0.5306], ["O", 0.1644, 0.5168, 0.7931], ["O", 0.729, 0.4343, 0.7772], ["N", 0.7951, 0.3761, 0.6742], ["Al", 0.9777, 0.5925, 0.8444], ["O", 0.3248, 0.3868, 0.6898], ["O", 0.5185, 0.4578, 0.4232], ["O", 0.5837, 0.4749, 0.5333], ["N", 0.7142, 0.6905, 0.6003], ["O", 0.3331, 0.3961, 0.4949], ["O", 0.1445, 0.016, 0.5099], ["O", 0.922, 0.3331, 0.5974], ["Ta", 0.8498, 0.9832, 0.4307], ["N", 0.6041, 0.2584, 0.4744], ["Ta", 0.1388, 0.0282, 0.3025], ["O", 0.131, 0.4455, 0.6635], ["O", 0.1334, 0.3758, 0.4292], ["Ta", 0.3208, 0.5211, 0.6515], ["Al", 0.9365, 0.4463, 0.5503], ["Ta", 0.0222, 0.8038, 0.6766], ["O", 0.9443, 0.8551, 0.3286], ["Al", 0.8364, 0.776, 0.8517], ["Al", 0.9156, 0.0275, 0.6646], ["O", 0.1765, 0.9348, 0.257], ["Ta", 0.0454, 0.0771, 0.7841], ["O", 0.2873, 0.1986, 0.2991], ["O", 0.4974, 0.6416, 0.6803], ["Al", 0.3949, 0.3804, 0.3029], ["O", 0.8762, 0.653, 0.8665], ["Al", 0.853, 0.8563, 0.5784], ["O", 0.8808, 0.7691, 0.5279], ["Ta", 0.9374, 0.3209, 0.6698], ["O", 0.9904, 0.6234, 0.7787], ["O", 0.9403, 0.1364, 0.4689], ["O", 0.5822, 0.0457, 0.3681], ["Ta", 0.8212, 0.4394, 0.3283], ["O", 0.7408, 0.7477, 0.258], ["Al", 0.4551, 0.3781, 0.7191], ["Ta", 0.3023, 0.3794, 0.4214], ["O", 0.2719, 0.7207, 0.7277], ["Al", 0.2939, 0.9976, 0.5197], ["Al", 0.2374, 0.2019, 0.5045], ["Al", 0.6408, 0.5674, 0.2712], ["Al", 0.551, 0.3012, 0.534], ["O", 0.9776, 0.4064, 0.7364], ["Al", 0.0067, 0.366, 0.7976], ["O", 0.4647, 0.1824, 0.3911], ["O", 0.4444, 0.6309, 0.4142], ["Ta", 0.5526, 0.0961, 0.4376], ["O", 0.2918, 0.7064, 0.4678], ["O", 0.838, 0.1518, 0.7008], ["O", 0.3778, 0.9982, 0.7729], ["O", 0.8483, 0.998, 0.5555], ["O", 0.9126, 0.305, 0.5127], ["Ta", 0.61, 0.6422, 0.3892], ["Ta", 0.8204, 0.5247, 0.7242], ["O", 0.1631, 0.9346, 0.7114], ["O", 0.967, 0.9151, 0.6313], ["O", 0.1109, 0.7901, 0.618], ["O", 0.9121, 0.3389, 0.3701], ["H", 0.0971, 0.8512, 0.2413], ["H", 0.8889, 0.7405, 0.2314], ["H", 0.9659, 0.7067, 0.1915], ["H", 0.7104, 0.0495, 0.2546], ["H", 0.9318, 0.1637, 0.8415], ["H", 0.9081, 0.9476, 0.9096], ["H", 0.8159, 0.3854, 0.8159], ["H", 0.6575, 0.4745, 0.8826]]}, "structure_after_r2scan": {"lattice_angstrom": [[11.46, 0.0, 0.0], [-5.73, 9.924, 0.0], [0.0, 0.0, 27.223]], "sites_fractional": [["Mo", 0.1823, 0.6029, 0.0596], ["Se", 0.8477, 0.2695, 0.9989], ["Se", 0.8487, 0.2698, 0.1211], ["Mo", 0.3481, 0.9362, 0.0599], ["Se", 0.0146, 0.6031, 0.9988], ["Se", 0.0154, 0.602, 0.1202], ["Mo", 0.182, 0.1033, 0.0599], ["Se", 0.8488, 0.7685, 0.9994], ["Se", 0.8481, 0.7695, 0.1214], ["Mo", 0.3485, 0.4364, 0.0598], ["Se", 0.0145, 0.1025, 0.9989], ["Se", 0.0153, 0.1035, 0.1209], ["Mo", 0.515, 0.7699, 0.0601], ["Se", 0.1819, 0.4365, 0.9985], ["Se", 0.1821, 0.4363, 0.1208], ["Mo", 0.5146, 0.2698, 0.0601], ["Se", 0.1811, 0.9358, 0.9988], ["Se", 0.1822, 0.9371, 0.121], ["Mo", 0.6817, 0.603, 0.0601], ["Se", 0.3486, 0.2699, 0.9987], ["Se", 0.3479, 0.2698, 0.1211], ["Mo", 0.848, 0.9358, 0.0602], ["Se", 0.5157, 0.6038, 0.9987], ["Se", 0.5148, 0.603, 0.121], ["Mo", 0.6816, 0.1032, 0.0604], ["Se", 0.3485, 0.7697, 0.9986], ["Se", 0.3481, 0.7695, 0.1209], ["Mo", 0.8475, 0.4358, 0.06], ["Se", 0.5152, 0.1032, 0.9991], ["Se", 0.5143, 0.1029, 0.1212], ["Mo", 0.0152, 0.7698, 0.0603], ["Se", 0.6815, 0.4364, 0.999], ["Se", 0.6811, 0.4363, 0.1213], ["Mo", 0.0151, 0.2701, 0.0598], ["Se", 0.6816, 0.9369, 0.9993], ["Se", 0.6817, 0.9363, 0.1214], ["Al", 0.2984, 0.0893, 0.7418], ["O", 0.7791, 0.2888, 0.2962], ["O", 0.9993, 0.7124, 0.2307], ["Ta", 0.7666, 0.1626, 0.3488], ["O", 0.949, 0.9177, 0.4338], ["O", 0.7602, 0.1575, 0.4263], ["O", 0.6129, 0.4603, 0.6875], ["O", 0.3584, 0.5596, 0.8588], ["Al", 0.105, 0.6134, 0.7411], ["Al", 0.2864, 0.0941, 0.4076], ["O", 0.1019, 0.6008, 0.5433], ["O", 0.3577, 0.9461, 0.5624], ["Al", 0.4421, 0.5231, 0.5371], ["Ta", 0.953, 0.3368, 0.4418], ["N", 0.8573, 0.0537, 0.3608], ["O", 0.2219, 0.1539, 0.7808], ["O", 0.1587, 0.9725, 0.3664], ["N", 0.7304, 0.9203, 0.6639], ["Al", 0.1158, 0.674, 0.4799], ["O", 0.1486, 0.8233, 0.5163], ["Ta", 0.4671, 0.7716, 0.466], ["Al", 0.7485, 0.6133, 0.5524], ["O", 0.7293, 0.0383, 0.2829], ["O", 0.6993, 0.4148, 0.3733], ["O", 0.4631, 0.4546, 0.7776], ["O", 0.021, 0.6541, 0.6892], ["O", 0.7806, 0.6821, 0.3983], ["O", 0.5345, 0.9618, 0.4716], ["O", 0.4903, 0.691, 0.5197], ["Ta", 0.685, 0.736, 0.6664], ["O", 0.3062, 0.4136, 0.3509], ["Ta", 0.5972, 0.2815, 0.6602], ["O", 0.5876, 0.1144, 0.6693], ["O", 0.8181, 0.512, 0.5482], ["O", 0.6607, 0.708, 0.8263], ["Al", 0.6684, 0.0275, 0.6926], ["O", 0.7493, 0.5221, 0.2774], ["O", 0.6692, 0.842, 0.4387], ["O", 0.9887, 0.0544, 0.7219], ["O", 0.6645, 0.8048, 0.3417], ["O", 0.578, 0.9383, 0.7438], ["O", 0.8922, 0.4212, 0.8352], ["N", 0.8307, 0.7167, 0.7024], ["Ta", 0.9663, 0.7783, 0.3822], ["Ta", 0.4049, 0.8742, 0.7672], ["N", 0.2431, 0.2163, 0.4309], ["O", 0.0409, 0.758, 0.4411], ["O", 0.3009, 0.6986, 0.6201], ["Ta", 0.506, 0.5481, 0.8362], ["O", 0.7975, 0.8653, 0.9057], ["O", 0.5619, 0.5485, 0.3295], ["Ta", 0.2217, 0.7725, 0.5812], ["Al", 0.5672, 0.3543, 0.4163], ["O", 0.4253, 0.2244, 0.7059], ["Al", 0.0223, 0.8662, 0.4897], ["O", 0.5778, 0.2869, 0.5933], ["O", 0.9664, 0.6359, 0.3476], ["Ta", 0.8057, 0.9141, 0.2952], ["O", 0.4722, 0.4589, 0.2473], ["N", 0.9899, 0.2252, 0.8101], ["Al", 0.2517, 0.6274, 0.8435], ["O", 0.3561, 0.492, 0.5923], ["O", 0.3817, 0.7908, 0.8262], ["O", 0.9881, 0.5101, 0.4582], ["O", 0.1227, 0.6386, 0.8713], ["O", 0.9464, 0.934, 0.82], ["Ta", 0.958, 0.204, 0.56], ["O", 0.1255, 0.2444, 0.5437], ["O", 0.9826, 0.1935, 0.6302], ["O", 0.3462, 0.0199, 0.4529], ["O", 0.5584, 0.4648, 0.8843], ["O", 0.984, 0.0467, 0.268], ["O", 0.3731, 0.2005, 0.5268], ["O", 0.1598, 0.5333, 0.7897], ["O", 0.7234, 0.445, 0.7751], ["N", 0.7908, 0.3899, 0.6711], ["Al", 0.9743, 0.6112, 0.8433], ["O", 0.3252, 0.4027, 0.688], ["O", 0.5137, 0.4721, 0.4203], ["O", 0.5789, 0.4901, 0.5322], ["N", 0.7127, 0.7057, 0.6], ["O", 0.3293, 0.4128, 0.4933], ["O", 0.1413, 0.0316, 0.5067], ["O", 0.9324, 0.3568, 0.5975], ["Ta", 0.8445, 0.0048, 0.4287], ["N", 0.6032, 0.2738, 0.4702], ["Ta", 0.127, 0.0359, 0.3001], ["O", 0.1303, 0.4653, 0.6701], ["O", 0.132, 0.3977, 0.4273], ["Ta", 0.3196, 0.5387, 0.6522], ["Al", 0.9332, 0.4599, 0.5482], ["Ta", 0.0203, 0.8201, 0.6757], ["O", 0.9354, 0.869, 0.3265], ["Al", 0.8255, 0.7889, 0.8552], ["Al", 0.9125, 0.0437, 0.6662], ["O", 0.1731, 0.9434, 0.2575], ["Ta", 0.038, 0.0919, 0.7863], ["O", 0.2746, 0.2075, 0.2986], ["O", 0.4968, 0.6595, 0.6796], ["Al", 0.385, 0.3886, 0.3009], ["O", 0.8718, 0.6688, 0.8656], ["Al", 0.8505, 0.8719, 0.5784], ["O", 0.8773, 0.784, 0.5276], ["Ta", 0.9351, 0.3395, 0.67], ["O", 0.9882, 0.6426, 0.7772], ["O", 0.9555, 0.1597, 0.4651], ["O", 0.5841, 0.0755, 0.365], ["Ta", 0.819, 0.4582, 0.3245], ["O", 0.7314, 0.7582, 0.2556], ["Al", 0.4538, 0.3923, 0.7186], ["Ta", 0.2996, 0.3968, 0.4199], ["O", 0.2725, 0.7438, 0.7275], ["Al", 0.2899, 0.0121, 0.5174], ["Al", 0.2339, 0.2176, 0.5027], ["Al", 0.631, 0.5788, 0.268], ["Al", 0.55, 0.3172, 0.5316], ["O", 0.9596, 0.4289, 0.7362], ["Al", 0.9996, 0.3866, 0.7964], ["O", 0.4563, 0.1959, 0.3883], ["O", 0.4398, 0.6454, 0.4131], ["Ta", 0.5473, 0.1094, 0.4348], ["O", 0.2853, 0.7182, 0.466], ["O", 0.8357, 0.1684, 0.7], ["O", 0.3757, 0.0173, 0.7743], ["O", 0.8499, 0.0162, 0.5549], ["O", 0.9048, 0.3103, 0.5138], ["Ta", 0.6051, 0.6592, 0.386], ["Ta", 0.8231, 0.5366, 0.7242], ["O", 0.1618, 0.9511, 0.7106], ["O", 0.9621, 0.9314, 0.6316], ["O", 0.1048, 0.809, 0.6152], ["O", 0.9002, 0.3498, 0.3731], ["H", 0.1058, 0.8493, 0.2436], ["H", 0.9139, 0.7101, 0.227], ["H", 0.0156, 0.6824, 0.1992], ["H", 0.7164, 0.0748, 0.2527], ["H", 0.9164, 0.1785, 0.8362], ["H", 0.8719, 0.951, 0.915], ["H", 0.8081, 0.4005, 0.8175], ["H", 0.6545, 0.495, 0.886]]}, "definitions": "The barrier for holes is the channel's valence edge less the insulator's, and that for electrons is the insulator's conduction edge less the channel's. By our own rule, the glass's valence edge passes over one filled level for every 20 anions, which in oxides usually puts it 0.2 to 0.7 eV under the highest, and with nitrogen can put it further. Its conduction edge passes over up to as many empty levels that are spread over fewer than ten atoms.", "run_times": ["r²SCAN and HSE06 on the channel in our DFT code, 2 runs (3 to 12 atoms): 10 to 58 s each on 16 vCPUs (AMD EPYC).", "melt, quench and vibrations of the glass with PET-MAD, 6 runs (110 atoms): 1,590 to 1,681 s each on 4 vCPUs (AMD EPYC).", "r²SCAN relaxation of the glass in our DFT code, 6 runs (110 atoms): 153 to 321 s each on 16 vCPUs (AMD EPYC, Intel Xeon).", "levels of the glass in our DFT code, once with HSE06 and twice with dielectric-dependent PBE0, 6 runs (110 atoms): 190 to 351 s each on 16 vCPUs (AMD EPYC).", "melt and quench of the film with PET-MAD, 16 runs (140 atoms): 858 to 1,289 s each on 4 vCPUs (Intel Xeon).", "relaxation of the sheet on the film with PET-MAD and D3, 16 runs (176 atoms): 309 to 745 s each on 4 vCPUs (AMD EPYC, Intel Xeon).", "r²SCAN+rVV10 relaxation of the stack in our DFT code, 16 runs (176 atoms): 89 to 219 s each on 16 vCPUs (AMD EPYC, Intel Xeon)."]}